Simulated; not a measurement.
{"formula": "WSe2", "space_group": "P6_3/mmc", "property": "relaxed structure and ground state", "method": {"name": "RPBE", "program": "dft", "in_general": "The crystal is relaxed with density functional theory in a plane-wave PAW code, using RPBE, a GGA functional, with spin. DFT starts from a learned potential's guess (PET-MAD or PET-OMat) where that lies near the starting structure, and from the starting structure too where the guess goes far. A few collinear magnetic orders are tried wherever a moment survives, and the relaxation keeps the starting symmetry unless such an order lowers it. All this is at 0 K, for perfectly ordered crystals, without zero-point energy, spin–orbit coupling, a Hubbard U or long-range dispersion forces."}, "caution": "Some of these results are doubtful; see the notes after them.", "values": {"volume_Å3_per_atom": 28.35, "density_g_per_cm3": 6.67, "formation_energy_eV_per_atom": -0.496, "band_gap_eV": 1.47, "least_direct_gap_eV": 1.47, "magnetic_order": "none"}, "structure": {"cell": {"a": 3.348, "c": 17.527}, "sites": [["W", "2c", "1/3", "2/3", 0.25], ["Se", "4f", "1/3", "2/3", 0.6542]], "relaxed_in": "RPBE", "starting_structure": "a measured one from the Crystallography Open Database", "before_relaxation": {"space_group": "P6_3/mmc", "cell": {"a": 3.282, "c": 12.96}, "sites": [["W", "2c", "1/3", "2/3", 0.25], ["Se", "4f", "1/3", "2/3", 0.6211]]}}, "measured": ["Measured at an unlisted temperature: a = 3.282 Å and c = 12.960 Å (Schutte et al., Journal of Solid State Chemistry, 1987; COD 9012193). The relaxed volume is 40.7% larger. In the measured cell, the relaxed fractional coordinates put every atom within 0.43 Å of its measured place."], "notes_on_the_results": {"notes": ["Relaxed WSe₂: space group P6_3/mmc, 6 atoms in the primitive cell, 28.35 Å³ per atom, 6.67 g/cm³", "Neighbours: W has 6 Se at 2.56 Å and 6 W at 3.35 Å [WSe₆ trigonal prism]. Se has 3 W at 2.56 Å.", "The strongest bonds, judged by their lengths, form layers, and the shortest contact between those is Se–Se at 5.74 Å.", "DFT ends in this structure from a learned potential's guess, which lay near the starting structure.", "Formation energy: −0.496 eV per atom, from bcc W (space group Im-3m) and trigonal Se (space group P3_121).", "Magnetism: no moments survive from a start with parallel spins.", "Band gap (RPBE): 1.47 eV, direct, at K."], "on_the_method": {"caveats": ["Its layers, chains or molecules are all but unbound in this functional, so its volume probably depends on where the relaxation stopped."]}}, "run_times": {"this_calculation": ["RPBE single point (6 atoms, 98 k-points, spin-polarised): 9 s on 4 vCPUs (Intel Xeon).", "RPBE relaxation, 3 runs (6 atoms): from 6 s (98 k-points, 2 steps) to 17 s (98 k-points, 11 steps) on 4 vCPUs, summing to 30 s.", "RPBE single point with band energies, 2 runs (6 atoms, 98 k-points): 4 s (bands at 53 k-points) and 6 s (bands at 13 k-points) on 4 vCPUs.", "Together these used 3.3 vCPU-minutes."]}}